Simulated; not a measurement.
{"formula": "MnTe", "space_group": "F-43m", "property": "relaxed structure and formation energy", "method": {"name": "r²SCAN+rVV10", "program": "dft", "known_error": "On compounds with a large volume per atom in our tests, it missed measured formation enthalpies by 0.06 eV per atom and volumes by 1.7% on average. Its competing phases and elements may have used one too. Put on one zero, their energies agreed within 0.13 meV per atom in nine of ten, but about one magnetic run in fifty ended in another state."}, "notes": ["A learned potential took the relaxation's first steps, and DFT finished it. No distortion of lower symmetry was looked for, except any that an order of spins or orbitals brings, so the crystal may be unstable against one.", "The values with spin–orbit coupling rest on a further run, with no atom moved and the spins started along c. All the others leave it out.", "The hull is built from a list of measured and predicted phases of these elements, in the same method. Most of those were relaxed by a learned potential and then loosely by DFT, which in a few left the potential's cell as it was.", "In our tests the cohesive energies of 22 transition metals missed by 0.4 eV per atom on average, and a compound carries its elements' errors in proportion.", "The formation energy is relative to antiferromagnetic δ-Mn (lower in r²SCAN+rVV10 than its usual form) and trigonal Te.", "The relaxed crystal is itself among the listed phases, one from the Materials Project.", "Its gap is called direct or indirect in the zone of the magnetic cell, which is 4 times as large as the crystal's primitive cell and folds its bands.", "Without a U, the gap in r²SCAN+rVV10 of a compound with moments on an open d shell can be several times too narrow.", "With spin–orbit coupling a gap in r²SCAN+rVV10 is usually too narrow, so it needn't be nearer the real one than the gap without.", "r²SCAN+rVV10 can choose the wrong magnetic order, or give one to a crystal that really has none."], "caution": "Some of these results are doubtful; see the notes after them.", "values": {"formation_energy_eV_per_atom": -0.539, "energy_above_hull_meV_per_atom": 29, "cohesive_energy_eV_per_atom": 3.52, "band_gap_eV": 1.95, "gap_is_direct": true, "least_direct_gap_eV": 1.95, "density_g_per_cm3": 4.91, "volume_Å3_per_atom": 30.85, "magnetic_order": "antiferromagnetic", "kind_of_order_is_decided_in_this_method": true, "net_moment_μB_per_formula_unit": 0.0, "formation_energy_with_spin_orbit_eV_per_atom": -0.529, "band_gap_with_spin_orbit_eV": 1.8, "dimensions_of_bonding": 3, "is_polar": false, "nearest_neighbours_Å": {"Mn–Te": 2.72}, "neighbours": {"Mn": "4 Te at 2.72 Å [MnTe₄ tetrahedron]", "Te": "4 Mn at 2.72 Å"}, "lowest_mixture_of_other_formulas": [{"formula": "Mn5Te4", "space_group": "I4/m", "share_of_atoms": 0.562, "formation_energy_eV_per_atom": -0.4, "structure_is_by_analogy": true}, {"formula": "Mn3Te4", "space_group": "C2/m", "share_of_atoms": 0.438, "formation_energy_eV_per_atom": -0.476, "structure_is_by_analogy": true}], "energy_above_that_mixture_meV_per_atom": -105}, "measured": ["Measured on MnTe (zincblende, F-43m): band gap 3.2 eV (film).", "Measured on MnTe (zincblende, F-43m): band gap 3.2 eV (film, s-p bandgap, MBE epilayer, optical reflectance).", "Measured on MnTe (zincblende, F-43m): band gap 3.18 eV (film, 10 K).", "Measured on MnTe (P63/mmc): cohesive energy 585 kJ/mol, or 3.03 eV per atom (heats of formation).", "Measured on MnTe (P63/mmc): cohesive energy 585 kJ/mol (heats of formation).", "Measured on MnTe (hexagonal, P63/mmc): density 6 g/cm³ (298 K).", "Measured on MnTe (α, NiAs type, P63/mmc): density 6.062 g/cm³ (298 K, X-ray unit cell volume).", "Measured on MnTe (α, NiAs type, P63/mmc): density 6.14 g/cm³ (from older lattice constants, X-ray lattice constants).", "Measured on MnTe (P63/mmc): formation enthalpy -26.2 kcal/mol (298 K, vaporisation measurements).", "Measured on MnTe (P63/mmc): formation enthalpy -26.6 kcal/mol (298 K, calorimetry).", "Measured on MnTe (P63/mmc): formation enthalpy -109 kJ/mol (at 298 K, from electromotive forces at 300–450 K).", "Measured on MnTe (P63/mmc): volume 25.70 Å³/atom (300 K, diffraction).", "Measured on MnTe (P63/mmc): volume 25.20 Å³/atom (diffraction).", "Measured on MnTe (P63/mmc): volume 25.25 Å³/atom (diffraction)."], "structure": {"cell": {"a": 6.272}, "sites": [["Mn", "4a", 0, 0, 0], ["Te", "4c", 0.25, 0.25, 0.25]], "relaxed_in": "r²SCAN+rVV10", "before_relaxation": {"source": "a calculated one from the Open Quantum Materials Database", "space_group": "F-43m", "cell": {"a": 6.318}, "sites": [["Mn", "4a", 0, 0, 0], ["Te", "4c", 0.25, 0.25, 0.25]]}}, "notes_on_the_results": {"notes": ["Through its 4 Te, Mn shares corners with 12 Mn (Mn–Te–Mn 109°).", "The crystal lies 29 meV per atom above another structure of this formula, one from our own calculations in space group P4/nmm. That structure has a formation energy of −0.568 eV per atom and 29.0 Å³ per atom, and is listed with 4 atoms in its primitive cell. On its own mesh of k-points, that structure's gap is 1.4 eV in r²SCAN+rVV10 (a full calculation may find another magnetic order, and a gap that differs by about 1 eV).", "Another structure of this formula, a measured one (COD 1537607) in space group P6_3/mmc, lies 17 meV per atom below the crystal.", "This formula's usual form at room temperature is the measured one in space group P6_3/mmc, though that isn't the lowest in this calculation.", "In its magnetic order, a distortion strains the crystal by up to 0.4%, which is averaged out in the structure that is given."]}, "run_times": {"relaxation_and_ground_state": ["r²SCAN+rVV10 single point, 13 runs (spin-polarised): from 3 s (2 atoms, 5×5×5 k-mesh) to 15 s (8 atoms, 128 k-points, light settings) on 4 vCPUs, summing to 1.8 min.", "r²SCAN+rVV10 relaxation, 3 runs (spin-polarised): from 10 s (4 atoms, 72 k-points, 5 steps) to 14 s (8 atoms, 36 k-points, 5 steps) on 4 vCPUs (Intel Xeon), summing to 38 s.", "r²SCAN+rVV10 single point with band energies, 5 runs (8 atoms, spin-polarised): from 10 s (32 k-points, bands at 10 k-points) to 66 s (216 k-points, bands at 39 k-points) on 4 vCPUs, summing to 3.1 min.", "r²SCAN+rVV10+SOC single point with band energies, 2 runs (8 atoms, 32 k-points): 89 s (bands at 10 k-points) and 5.3 min (with a search for the band edges over many further k-points) on 4 vCPUs (AMD EPYC).", "Together these used 50 vCPU-minutes."]}}